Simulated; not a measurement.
{"formula": "RbCN5O3", "space_group": "P2_1/c", "property": "orbital make-up of the electronic states", "method": {"name": "r²SCAN, with Löwdin's projections of the states", "program": "our DFT code", "known_error": "In our tests on 61 crystals, our DFT code and VASP agreed within 0.05 eV on a centre and 1 point on a share nine times in ten, but another choice of orbitals often changes a share by 10 to 60% of itself, and typically moves a centre by 0.1 eV, or by 0.3 for an early metal's d and 0.7 for a metal's p."}, "notes": ["Our DFT code projects the states on free atoms' orbitals, made orthogonal by Löwdin's method, and our own script averages over energy, so counts and shares are approximate.", "A shell's centre is the mean energy of the middle 80% of its filled states, over all its element's atoms, and its marks are the means around their 10% and 90% points. Its count includes its share of the bonds, so a formally empty shell has one too.", "Energies are from the valence-band top, and states are counted down to −12 eV, or −17 for Rb 4p. A shell may have gaps between its marks, so its centre is a mean and needn't be a level. Weight in a distant band can pull a mark far out, and the centre too.", "The shares of the highest filled and the lowest empty state are means over any states that are degenerate with them. Those within 0.3 eV can differ, since a flatter band nearby can outweigh that state.", "The rest of the states lies in shells that aren't named, such as most elements' outer s, or in no orbital, as between the atoms. Most metals' empty p shells aren't projected on, so their neighbours' counts and shares take in part of that weight.", "These states are calculated without spin–orbit coupling, which would split Rb 4p.", "The remaining notes are on the crystal's structure and ground state.", "The gap in r²SCAN is typically 20 to 30% too narrow, by our tests."], "caution": "Some of these results are doubtful; see the notes after them.", "structure": {"cell": {"a": 7.455, "b": 5.334, "c": 14.334, "beta": 102.71}, "sites": [["Rb", "4e", 0.2155, 0.0471, 0.379], ["C", "4e", 0.2805, 0.7501, 0.6381], ["N", "4e", 0.1586, 0.5744, 0.6486], ["N", "4e", 0.1689, 0.0764, 0.0763], ["N", "4e", 0.2916, 0.5041, 0.525], ["N", "4e", 0.3201, 0.5411, 0.2001], ["N", "4e", 0.3619, 0.7133, 0.5657], ["O", "4e", 0.0781, 0.2258, 0.5555], ["O", "4e", 0.2315, 0.519, 0.2629], ["O", "4e", 0.4407, 0.1056, 0.6886]], "relaxed_in": "r²SCAN", "starting_structure": "a calculated one from the Materials Cloud three-dimensional crystals database, as copied in the data set Massive Atomic Diversity"}, "values": {"filled_shells": {"Rb 4p": {"electrons_per_atom": 6.0, "centre_eV": -9.38, "lower_mark_eV": -9.6, "upper_mark_eV": -8.9}, "C 2p": {"electrons_per_atom": 2.1, "centre_eV": -6.5, "lower_mark_eV": -11.4, "upper_mark_eV": -1.3}, "N 2p": {"electrons_per_atom": 2.8, "centre_eV": -5.65, "lower_mark_eV": -10.6, "upper_mark_eV": -1.8}, "O 2p": {"electrons_per_atom": 4.4, "centre_eV": -3.96, "lower_mark_eV": -8.8, "upper_mark_eV": -1.2}}, "shares_within_0.3_eV_of_the_valence_band_top_percent": {"O 2p": 52, "N 2p": 36, "C 2p": 11, "the rest": 1}, "shares_within_0.3_eV_of_the_conduction_band_bottom_percent": {"N 2p": 50, "O 2p": 46, "C 2p": 1, "the rest": 3}, "shares_of_the_highest_filled_state_percent": {"O 2p": 50, "N 2p": 38, "C 2p": 11, "the rest": 1}, "shares_of_the_lowest_empty_state_percent": {"N 2p": 51, "O 2p": 45, "C 2p": 1, "the rest": 3}}, "ground_state": {"method": "r²SCAN", "program": "our DFT code", "energy_above_hull_meV_per_atom": 644, "magnetic_order": "none"}, "notes_on_the_results": {"notes": ["What a shell has below the lowest energy that is counted, as in the 2s bands of N, O and F, is left out, so its count can be short. That limit may run through a band here, so the marks and centres of C 2p and N 2p may depend on it.", "The highest energy at which Rb 4p holds most of the states is −9.30 eV, and the next band begins 0.05 eV above that."]}, "run_times": {"this_property": ["Our DFT code, r²SCAN single point with density of states (40 atoms, 60 k-points, 352-point k-mesh for the density of states): 2.0 min on 16 vCPUs (Intel Xeon)."]}}